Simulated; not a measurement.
{"formula": "SrMo(BO3)2", "space_group": "R-3", "property": "Bader charges", "method": {"name": "r²SCAN+U (U = 2.7 eV on Mo), with Bader's analysis of the density", "program": "our DFT code", "known_error": "In our tests on over 100 crystals, our DFT code's and VASP's mean charges of an element differed by 0.01 e in the median, and by about 0.3 e at most, in perchlorates, where our DFT code's match a calculation with all the electrons."}, "notes": ["A Bader charge is not an oxidation state: in a salt it's usually smaller, and in an alloy it also counts how the atoms share the space.", "Our own script averages the atoms' charges, and gives any maximum of the density on a bond between two like atoms of a non-metal or metalloid to those atoms.", "The remaining notes are on the crystal's structure and ground state.", "The gap in r²SCAN+U may be too narrow, but a U on Mo or W can also open a gap in a crystal that is really a metal.", "r²SCAN+U can choose the wrong magnetic order, or give one to a crystal that really has none."], "caution": "The crystal's structure or ground state is in some doubt; see the notes after the results.", "structure": {"cell": {"a": 4.938, "c": 16.734}, "sites": [["Sr", "3a", 0, 0, 0], ["Mo", "3b", 0, 0, 0.5], ["B", "6c", 0, 0, 0.2363], ["O", "18f", 0.034, 0.4151, 0.9053]], "relaxed_in": "r²SCAN+U (U = 2.7 eV on Mo)", "starting_structure": "a calculated one from the Alexandria database"}, "values": {"mean_charges_e": {"Sr": 1.69, "Mo": 2.47, "B": 2.42, "O": -1.5}, "mean_basin_volumes_Å3": {"Sr": 16.8, "Mo": 10.5, "B": 1.6, "O": 14.5}}, "ground_state": {"method": "r²SCAN+U", "program": "our DFT code", "energy_above_hull_meV_per_atom": 39, "magnetic_order": "ferromagnetic", "kind_of_order_is_decided_in_this_method": false}, "notes_on_the_results": {"notes": ["The remaining notes are on the crystal's structure and ground state.", "The magnetic order is undecided, since the lowest states are too close to rank with confidence.", "The gap depends on the order: in r²SCAN+U and on the same k-points, another state, with opposed spins and no net moment, has a gap that is 0.10 eV wider."]}, "run_times": {"this_property": ["Our DFT code, r²SCAN+U single point with Bader charges (10 atoms, 8×8×8 k-mesh, spin-polarised): 14 s on 16 vCPUs (AMD EPYC)."]}}